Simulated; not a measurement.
{"formula": "NbPt12In3", "space_group": "P4/mmm", "property": "Bader charges", "method": {"name": "r²SCAN, with Bader's analysis of the density", "program": "our DFT code", "known_error": "In our tests on over 100 crystals, our DFT code's and VASP's mean charges of an element differed by 0.01 e in the median, and by about 0.3 e at most, in perchlorates, where our DFT code's match a calculation with all the electrons."}, "notes": ["Sites are numbered by element in the order of the structure's list, and are given only where an element's atoms differ by 0.05 e or more.", "A Bader charge is not an oxidation state: in a salt it's usually smaller, and in an alloy it also counts how the atoms share the space.", "Our own script averages the atoms' charges, and gives any maximum of the density on a bond between two like atoms of a non-metal or metalloid to those atoms.", "Electrons between the atoms, as in an electride, count as an atom's unless the density has a maximum there.", "The values leave out spin–orbit coupling."], "structure": {"cell": {"a": 4.006, "c": 15.991}, "sites": [["Nb", "1a", 0, 0, 0], ["Pt", "1c", 0.5, 0.5, 0], ["Pt", "1d", 0.5, 0.5, 0.5], ["Pt", "2h", 0.5, 0.5, 0.2464], ["Pt", "4i", 0, 0.5, 0.1187], ["Pt", "4i", 0, 0.5, 0.3745], ["In", "1b", 0, 0, 0.5], ["In", "2g", 0, 0, 0.2514]], "relaxed_in": "r²SCAN", "starting_structure": "a calculated one from the Alexandria database"}, "values": {"mean_charges_e": {"Nb": 1.76, "Pt": -0.43, "In": 1.12}, "charges_of_unlike_sites_e": {"Pt1": -0.47, "Pt2": -0.38, "Pt3": -0.43, "Pt4": -0.47, "Pt5": -0.39}, "mean_basin_volumes_Å3": {"Nb": 11.4, "Pt": 17.2, "In": 12.9}}, "ground_state": {"method": "r²SCAN", "program": "our DFT code", "energy_above_hull_meV_per_atom": 0, "magnetic_order": "none"}, "run_times": {"this_property": ["Our DFT code, r²SCAN single point with Bader charges (16 atoms, 864 k-points): 26 s on 16 vCPUs (AMD EPYC)."]}}